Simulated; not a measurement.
{"formula": "MnP4", "space_group": "Cc", "property": "lattice thermal conductivity", "of": {"temperature_K": 600}, "method": {"name": "the phonons' Boltzmann equation with three-phonon, four-phonon and isotope scattering, and wave-like tunnelling between branches, on forces from r²SCAN", "program": "The DFT code, phono3py 4.13 and FourPhonon 1.3, with our own scripts for the force constants", "known_error": "In our test of r²SCAN near 300 K on 44 crystals that are bonded in three dimensions, it lay typically 13% above single crystals' measured values and 50% above polycrystals', and one in ten was off by a factor of 2."}, "notes": ["The conductivity is a mean over directions, for the perfect lattice as it is at 0 K, whether or not that survives to this temperature.", "The force constants were fitted to the forces in 142 randomly displaced supercells, with Born charges found by perturbation theory with r²SCAN.", "The strongest bonds set the cubic forces' share, which says little of a loosely held atom.", "The carriers' medians are weighted by the heat that each mode carries, and that of the free path needn't be the product of the other two. These medians follow whichever modes still carry the heat, so more scattering can raise them.", "Branches are counted from the lowest at each wavevector.", "The phonons' mesh has 450 wavevectors, and a listed mode's share of the heat is that of all its equivalent wavevectors together. The modes nearest Γ also stand for the longer waves that the mesh misses, so their shares, and those of the lowest frequencies, depend on the mesh.", "Tunnelling between branches is in the conductivity, and is left out of the shares of the heat and of the medians.", "The grains' walls are taken to scatter every phonon. The values by axis within one grain include tunnelling.", "An element's sites are numbered in the order in which the structure lists them.", "Wavevectors q are in the reciprocal axes of the conventional cell."], "values": {"conductivity_W_per_m_K": 19, "conductivity_by_axis_W_per_m_K": {"a": 22, "b": 19, "c": 17}, "isotopically_pure_conductivity_W_per_m_K": 19, "conductivity_in_100_nm_grains_W_per_m_K": 12, "conductivity_by_axis_within_one_100_nm_grain_W_per_m_K": {"a": 14, "b": 11, "c": 10}, "frequency_below_which_heat_is_carried_in_100_nm_grains_cm-1": {"50%": 149, "90%": 265}, "percent_of_heat_by_the_lowest_three_branches_in_100_nm_grains": 50, "lattice_thermal_diffusivity_mm2_per_s": 7.1, "isochoric_heat_capacity_MJ_per_m3_K": 2.69, "heat_carriers": {"median_free_path_nm": 52, "median_speed_km_per_s": 4.7, "median_lifetime_ps": 9.9, "percent_of_heat_capacity_that_carries_half_the_heat": 1.7}, "frequency_below_which_heat_is_carried_cm-1": {"50%": 125, "90%": 233}, "percent_of_heat_by_frequency_cm-1": {"0 to 50": 10, "50 to 100": 27, "100 to 150": 27, "150 to 200": 19, "200 to 250": 8, "250 to 300": 5, "over 300": 3}, "percent_of_heat_by_branch": {"1": 29, "2": 17, "3": 17, "4": 7, "5": 7, "6": 3, "7 to 60": 19}, "modes_that_carry_the_most_heat": [{"branch": 1, "at": "q = (1/9, 1/5, 0)", "equivalent_wavevectors": 4, "frequency_cm-1": 47, "speed_km_per_s": 4.8, "lifetime_ps": 81, "percent_of_heat": 2.0}, {"branch": 1, "at": "q = (0, 1/5, 0)", "equivalent_wavevectors": 2, "frequency_cm-1": 30, "speed_km_per_s": 4.8, "lifetime_ps": 140, "percent_of_heat": 1.9}, {"branch": 1, "at": "q = (0, 0, 1/5)", "equivalent_wavevectors": 2, "frequency_cm-1": 30, "speed_km_per_s": 4.8, "lifetime_ps": 120, "percent_of_heat": 1.5}, {"branch": 3, "at": "q = (0, 1/5, 1/5)", "equivalent_wavevectors": 4, "frequency_cm-1": 72, "speed_km_per_s": 8.0, "lifetime_ps": 22, "percent_of_heat": 1.4}, {"branch": 3, "at": "q = (0, 1/5, 0)", "equivalent_wavevectors": 2, "frequency_cm-1": 55, "speed_km_per_s": 8.6, "lifetime_ps": 30, "percent_of_heat": 1.3}, {"branch": 2, "at": "q = (0, 0, 1/5)", "equivalent_wavevectors": 2, "frequency_cm-1": 31, "speed_km_per_s": 5.0, "lifetime_ps": 90, "percent_of_heat": 1.3}, {"branch": 1, "at": "q = (1/9, 0, 0)", "equivalent_wavevectors": 2, "frequency_cm-1": 38, "speed_km_per_s": 5.2, "lifetime_ps": 68, "percent_of_heat": 1.3}, {"branch": 3, "at": "q = (1/9, 0, 0)", "equivalent_wavevectors": 2, "frequency_cm-1": 66, "speed_km_per_s": 8.9, "lifetime_ps": 19, "percent_of_heat": 1.1}], "heat_capacity_weighted_anharmonic_linewidth_percent_of_frequency": 0.46, "cubic_forces_at_classical_thermal_displacements_percent_of_harmonic": 17, "four_phonon_percent_of_heat_carrying_phonons_scattering": 5, "tunnelling_percent_of_conductivity": 2}, "structure": {"cell": {"a": 5.096, "b": 10.503, "c": 10.859, "beta": 93.82}, "sites": [["Mn", "4a", 0, 0.1, 0], ["Mn", "4a", 0.2184, 0.2278, 0.2217], ["P", "4a", 0.0186, 0.1156, 0.7875], ["P", "4a", 0.0303, 0.4183, 0.7624], ["P", "4a", 0.1873, 0.4498, 0.9573], ["P", "4a", 0.1951, 0.2467, 0.4405], ["P", "4a", 0.2885, 0.0555, 0.5215], ["P", "4a", 0.3033, 0.2533, 0.021], ["P", "4a", 0.4135, 0.1199, 0.7113], ["P", "4a", 0.425, 0.4276, 0.6966]], "relaxed_in": "r²SCAN", "starting_structure": "a calculated one from the Materials Project"}, "ground_state": {"method": "r²SCAN", "program": "dft", "energy_above_hull_meV_per_atom": 0, "magnetic_order": "none"}, "notes_on_the_results": {"notes": ["The conductivity would be 6% higher without four-phonon scattering, and unchanged in the relaxation-time approximation.", "Our own correction for the longest sound waves, which phono3py's mesh samples poorly, gives 9% of the conductivity.", "By the fitted force constants, the lowest optical mode at Γ is 128 cm⁻¹, moving the atoms mostly along a, with 71% of its kinetic energy on P (15% on P8 and 12% on P2) and 29% on Mn (20% on Mn2); and the lowest mode of the waves that double the cell, at q = (0, 0, 1/2), is 72 cm⁻¹, moving the atoms mostly along b, with 70% of its kinetic energy on P and 30% on Mn (15% on Mn1 and 15% on Mn2). A mode can be low because its atoms are heavy, so these shares needn't show which atom is held most loosely.", "A separate calculation of its harmonic spectrum, by frozen waves, found no imaginary mode at its own wavevectors.", "The remaining notes are on the crystal's structure and ground state.", "At its size, the gap in r²SCAN is typically 20 to 40% too narrow, by our tests, and can be under half the real one."]}, "run_times": {"this_property": ["Drawing of randomly displaced supercells: 3 s on 4 vCPUs (AMD EPYC).", "r²SCAN single point, 146 runs: from 6 s (80 atoms, 6 k-points) to 45 s (100 atoms, 12 k-points) on 16 vCPUs, summing to 52 min.", "r²SCAN DFPT permittivity and Born charges with their ground state (20 atoms, 144 k-points, further k-points of its own for the field's response): 64 s on 16 vCPUs (AMD EPYC).", "phono3py and FourPhonon, phonon Boltzmann transport with three-phonon scattering and randomly sampled four-phonon processes, after a fit of force constants to given forces (20 atoms, 450 three-phonon q-points): 18 min on 16 vCPUs (Intel Xeon).", "Together these used 19 vCPU-hours."]}}